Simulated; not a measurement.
{"formula": "PtS2Cl6", "space_group": "P-1", "property": "orbital make-up of the electronic states", "method": {"name": "r²SCAN+rVV10, with Löwdin's projections of the states", "program": "our DFT code", "known_error": "In our tests on 61 crystals, our DFT code and VASP agreed within 0.05 eV on a centre and 1 point on a share nine times in ten, but another choice of orbitals often changes a share by 10 to 60% of itself, and typically moves a centre by 0.1 eV, or by 0.3 for an early metal's d and 0.7 for a metal's p."}, "notes": ["Our DFT code projects the states on free atoms' orbitals, made orthogonal by Löwdin's method, and our own script averages over energy, so counts and shares are approximate.", "A shell's centre is the mean energy of the middle 80% of its filled states, over all its element's atoms, and its marks are the means around their 10% and 90% points. Its count includes its share of the bonds, so a formally empty shell has one too.", "Energies are from the valence-band top, and states are counted down to −12 eV, or −17 for S 3p and Cl 3p. A shell may have gaps between its marks, so its centre is a mean and needn't be a level. Weight in a distant band can pull a mark far out, and the centre too.", "The shares of the highest filled and the lowest empty state are means over any states that are degenerate with them. Those within 0.3 eV can differ, since a flatter band nearby can outweigh that state.", "The rest of the states lies in shells that aren't named, such as most elements' outer s, or in no orbital, as between the atoms. Most metals' empty p shells aren't projected on, so their neighbours' counts and shares take in part of that weight.", "These states are calculated without spin–orbit coupling, which would split Pt 5d.", "The remaining notes are on the crystal's structure and ground state.", "In a crystal of molecules, the gap in r²SCAN+rVV10 was typically 35 to 45% narrower than by G₀W₀ in our tests.", "With spin–orbit coupling a gap in r²SCAN+rVV10 is usually too narrow, so it needn't be nearer the real one than the gap without."], "caution": "The crystal's structure or ground state is in some doubt; see the notes after the results.", "values": {"filled_shells": {"Pt 5d": {"electrons_per_atom": 8.5, "centre_eV": -2.2, "lower_mark_eV": -5.4, "upper_mark_eV": -0.3}, "S 3p": {"electrons_per_atom": 3.6, "centre_eV": null, "lower_mark_eV": null, "upper_mark_eV": -1.1}, "Cl 3p": {"electrons_per_atom": 5.2, "centre_eV": -3.0, "lower_mark_eV": -6.2, "upper_mark_eV": -1.0}}, "shares_within_0.3_eV_of_the_valence_band_top_percent": {"Pt 5d": 49, "Cl 3p": 47, "S 3p": 2, "the rest": 2}, "shares_within_0.3_eV_of_the_conduction_band_bottom_percent": {"S 3p": 42, "Cl 3p": 38, "Pt 5d": 6, "the rest": 14}, "shares_of_the_highest_filled_state_percent": {"Pt 5d": 51, "Cl 3p": 46, "S 3p": 1, "the rest": 2}, "shares_of_the_lowest_empty_state_percent": {"S 3p": 48, "Cl 3p": 39, "the rest": 14}}, "structure": {"cell": {"a": 4.942, "b": 5.958, "c": 7.959, "alpha": 101.44, "beta": 97.01, "gamma": 101.31}, "sites": [["Pt", "1a", 0, 0, 0], ["S", "2i", 0.2885, 0.2863, 0.2132], ["Cl", "2i", 0.0579, 0.5366, 0.2392], ["Cl", "2i", 0.2831, 0.1913, 0.4443], ["Cl", "2i", 0.3258, 0.1021, 0.8271]], "relaxed_in": "r²SCAN+rVV10", "starting_structure": "a measured one from the Crystallography Open Database"}, "ground_state": {"method": "r²SCAN+rVV10", "program": "our DFT code", "energy_above_hull_meV_per_atom": 61, "magnetic_order": "none"}, "notes_on_the_results": {"notes": ["Part of S 3p lies far down, among the s bands, which pull its lower mark down to −10.3 eV, and can pull its centre too, which comes out at −5.29 eV, so neither is given as a value.", "The remaining notes are on the crystal's structure and ground state.", "The crystal's relaxation moved far from the starting structure.", "Its cell's a ends 14% longer than in the measured structure from which it began, which is beyond the usual error."]}, "run_times": {"this_property": ["Our DFT code, r²SCAN+rVV10 single point with density of states (9 atoms, 120 k-points, 960-point k-mesh for the density of states): 28 s on 16 vCPUs (AMD EPYC)."]}}